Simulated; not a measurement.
{"fragment": "Cl2", "formula": "Cl2", "face": "Ru(0001)", "about": "Part of a network of reactions for the thermal atomic layer deposition of Ru on itself. The slab was cut from the crystal at rev-vdW-DF2's lattice (a = 2.711, c = 4.276 Å), and is 6.4 Å thick, with its lowest 50% of atoms held. In rev-vdW-DF2's tests of this slab with Cl, CO and an adatom, a finer k-mesh than the energies' moved an energy of adsorption by up to 0.01 eV (0.5%), a wider cell (where the site was the same) by 0.01 eV (0.6%), and more held layers by 0.07 eV (3.3%), where the percentages are of those energies' mean size.", "method": "Plane-wave PAW DFT. rev-vdW-DF2 made the structures and vibrations, from starts that learned potentials proposed, and r²SCAN+rVV10, optB88-vdW and RPBE are single points on those structures. optB88-vdW is close kin to rev-vdW-DF2, so their agreement shows little, and RPBE has no dispersion, so it binds large fragments too weakly. A star marks what is adsorbed. Each fragment is alone in its cell on a clean face, where a film that grows is crowded and rough. Energies are electronic, with no zero-point energy unless they say so. The slab is Ru64, with its lowest 32 atoms held, in a cell of 1.02 nm² by 22.5 Å, with a dipole correction. Its k-mesh is 2×2 shifted for structures and 3×3 shifted for energies, which are extrapolated from a Gaussian smearing of 0.2 eV. Each energy had a search for lower electronic states. rev-vdW-DF2's also tested for a magnet, and the other methods have spin only where it found one. Free molecules and solids were relaxed in rev-vdW-DF2 too, in cells and meshes of their own, and each method has one cutoff for them and the slab. Atoms count as bonded within 1.22 times the sum of their covalent radii plus 0.1 Å, and hollows of different stacking aren't told apart. Wavenumbers are with the slab held still, so by the reduced mass the stretch of a bond to one of its atoms is too low, by up to about half where that atom is much the lighter.", "search": "The learned potential PET-MAD relaxed 40 starts, which were made by docking it at random sites. Another learned potential relaxed 48 more starts. DFT relaxed 2 of the proposed structures.", "known_errors": ["Against 9 binding energies of H, O and small molecules on Ru, Rh and Ir, derived from measurements, the mean absolute error was 0.33 eV (29% of the mean size) in rev-vdW-DF2, 0.49 (43%) in r²SCAN+rVV10, 0.33 (29%) in optB88-vdW and 0.29 (25%) in RPBE. In rev-vdW-DF2, all of them were too strong. RPBE's error is mostly that of NH₃ and two alkanes, which it binds too weakly or not at all. In rev-vdW-DF2, 7 differences between them of over 0.2 eV (0.61 on average) were 25% off, and 100% had the right sign. So rev-vdW-DF2 missed our pass mark (0.2 eV and 25%, with differences under 50% off and 85% right in sign). Trends between faces are barely tested. No measured case had a halogen, a precursor or a large ligand, or was on Mo or a compound.", "A random 75 early fragments were searched again, about three times as hard and from another seed. In rev-vdW-DF2 that found a state over 0.1 eV lower (3% of a mean formation energy) in 6 of them, by at most 0.8 eV. The larger ones among them had had about 50 to 65 starts on PET-MAD, where later ones have 112."], "first_starts_that_became_something_else_on_PET-MAD": {"2 Cl*": 40}, "outcome": "No minimum was found in which it stays whole. In rev-vdW-DF2 the lowest of its starts relaxed to 2 Cl*.", "run_times": ["a search for a fragment's poses with the learned potential PET-MAD (66 atoms): 115 s on 16 vCPUs (Intel Xeon).", "relaxations with a learned potential, and not DFT (66 atoms): 6 s on one shared H100.", "rev-vdW-DF2 relaxation of a slab, 3 runs (64 to 66 atoms): 29 to 91 s each on 16 vCPUs (AMD EPYC).", "rev-vdW-DF2 single point on a slab, with a search for lower electronic states, 2 runs (64 atoms): 16 to 310 s each on 16 vCPUs (AMD EPYC).", "r²SCAN+rVV10 single point on a slab, with a search for lower electronic states (64 atoms): 130 s on 16 vCPUs (AMD EPYC).", "optB88-vdW single point on a slab, with a search for lower electronic states (64 atoms): 32 s on 16 vCPUs (AMD EPYC).", "RPBE single point on a slab, with a search for lower electronic states (64 atoms): 24 s on 16 vCPUs (AMD EPYC)."]}